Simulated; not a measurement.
{"formula": "ZrI5", "space_group": "P-1", "property": "relaxed structure and formation energy", "method": {"name": "r²SCAN+rVV10", "program": "our DFT code", "known_error": "On layered crystals in our tests, it missed measured formation enthalpies by 0.08 eV per atom and volumes by 1.9% on average. Its competing phases and elements may have used any of our builds. Put on one zero, their energies agreed within 0.13 meV per atom in nine of ten, but about one magnetic run in fifty ended in another state."}, "notes": ["The values with spin–orbit coupling rest on a further run, with no atom moved. All the others leave it out. In our tests on six compounds, our DFT code and VASP differed by 0.01 eV per atom on average in the coupling's effect on the formation energy.", "The hull is built from a list of measured and predicted phases of these elements, in the same method. Most of those were relaxed by a learned potential and then loosely by DFT, which in a few left the potential's cell as it was.", "In our tests the cohesive energies of 22 transition metals missed by 0.4 eV per atom on average, and a compound carries its elements' errors in proportion.", "A label such as I1 counts that element's sites, in the structure's order.", "Our list of phases has no other structure of this formula, so none was compared.", "With spin–orbit coupling a gap in r²SCAN+rVV10 is usually too narrow, so it needn't be nearer the real one than the gap without."], "caution": "Some of these results are doubtful; see the notes after them.", "values": {"formation_energy_eV_per_atom": -0.82, "energy_above_hull_meV_per_atom": 64, "cohesive_energy_eV_per_atom": 3.03, "band_gap_eV": 1.02, "gap_is_direct": false, "least_direct_gap_eV": 1.18, "density_g_per_cm3": 4.67, "volume_Å3_per_atom": 42.99, "magnetic_order": "none", "formation_energy_with_spin_orbit_eV_per_atom": -0.808, "band_gap_with_spin_orbit_eV": 0.89, "least_direct_gap_with_spin_orbit_eV": 1.13, "dimensions_of_bonding": 2, "is_polar": false, "nearest_neighbours_Å": {"Zr–I": 2.7, "I–I": 2.89}, "neighbours": {"Zr": "6 I at 2.70 to 3.09 Å [ZrI₆ octahedron, uneven bonds, angles 81 to 98°]", "I1": "2 Zr at 2.85 and 3.07 Å (94° apart)", "I2": "2 I at 2.89 and 3.28 Å and 1 Zr at 3.09 Å", "I3": "1 Zr at 2.75 Å", "I4": "1 Zr at 2.70 Å", "I5": "1 Zr at 2.87 Å and 1 I at 3.28 Å (Zr–I–I 119°)"}, "lowest_mixture_of_other_formulas": [{"formula": "ZrI4", "space_group": "P2/c", "share_of_atoms": 0.833, "formation_energy_eV_per_atom": -1.061, "structure_is_from": "the Materials Project"}, {"formula": "I2", "share_of_atoms": 0.167}], "energy_above_that_mixture_meV_per_atom": 64}, "structure": {"cell": {"a": 8.302, "b": 7.515, "c": 9.571, "alpha": 76.9, "beta": 66.19, "gamma": 71.93}, "sites": [["Zr", "2i", 0.1092, 0.1477, 0.2744], ["I", "2i", 0.0628, 0.1887, 0.5784], ["I", "2i", 0.1728, 0.0426, 0.9589], ["I", "2i", 0.2332, 0.6447, 0.7096], ["I", "2i", 0.2859, 0.4239, 0.1413], ["I", "2i", 0.435, 0.8541, 0.245]], "relaxed_in": "r²SCAN+rVV10", "before_relaxation": {"source": "a calculated one from the Alexandria database", "space_group": "P-1", "cell": {"a": 8.567, "b": 8.658, "c": 9.761, "alpha": 76.49, "beta": 64, "gamma": 69.19}, "sites": [["Zr", "2i", 0.1019, 0.1383, 0.2728], ["I", "2i", 0.036, 0.1701, 0.5825], ["I", "2i", 0.1727, 0.0347, 0.9602], ["I", "2i", 0.2442, 0.6846, 0.7057], ["I", "2i", 0.2635, 0.3852, 0.1485], ["I", "2i", 0.4409, 0.8793, 0.2354]]}}, "notes_on_the_results": {"notes": ["DFT reaches this structure both by itself and after a learned potential has taken the relaxation's first steps. No distortion of lower symmetry was looked for, except any that an order of spins or orbitals brings, so the crystal may be unstable against one.", "Through its 6 I, Zr shares an edge with 1 Zr.", "The strongest bonds, judged by their lengths, form layers, and the shortest contact between those is I–I at 3.82 Å.", "The formation energy is relative to ω-Zr (lower in r²SCAN+rVV10 than its usual form) and solid I₂.", "No moments survive from a start with parallel spins.", "The band gap is indirect, from the zone-boundary point k = (0.5, 0, 0.5) to the zone-boundary point k = (0, 0.5, 0.5). The least direct gap lies at the zone-boundary point k = (0, 0.5, 0.5). Here k is in the reciprocal axes of the conventional cell.", "At its size, the gap in r²SCAN+rVV10 is typically 20 to 40% too narrow, by our tests, and can be under half the real one."]}, "run_times": {"relaxation_and_ground_state": ["The learned potential PET-MAD, first guess at the structure, which DFT may not use (12 atoms): 20 s on 4 vCPUs (Intel Xeon).", "Our DFT code, r²SCAN+rVV10 single point, 2 runs (12 atoms, spin-polarised): 13 s (18 k-points) and 16 s (3×3×3 k-mesh) on 16 vCPUs (Intel Xeon).", "Our DFT code, r²SCAN+rVV10 single point (12 atoms, 12 k-points): 20 s on 4 vCPUs (Intel Xeon).", "Our DFT code, r²SCAN+rVV10 relaxation, 5 runs (12 atoms): from 6 s (12 k-points, 2 steps) to 34 s (3×3×3 k-mesh, 10 steps) on 16 vCPUs (Intel Xeon), summing to 1.8 min.", "Our DFT code, r²SCAN+rVV10 single point with band energies, 3 runs (12 atoms, 3×3×3 k-mesh): from 17 s (bands at 37 k-points) to 35 s (bands at 93 k-points) on 16 vCPUs (Intel Xeon), summing to 74 s.", "Our DFT code, r²SCAN+rVV10+SOC single point with band energies, 2 runs (12 atoms, 12 k-points): 33 s (bands at 12 k-points) and 33 s (with a search for the band edges over many further k-points) on 16 vCPUs (Intel Xeon).", "Together these used 77 vCPU-minutes."]}}